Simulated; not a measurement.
{"formula": "Cs2EuI2Cl2", "space_group": "I4/mmm", "property": "relaxed structure and formation energy", "method": {"name": "r²SCAN+rVV10", "program": "dft"}, "notes": ["A learned potential took the relaxation's first steps, and DFT finished it. No distortion of lower symmetry was looked for, except any that an order of spins or orbitals brings, so the crystal may be unstable against one.", "The values with spin–orbit coupling rest on a further run, with no atom moved and the spins started along c. All the others leave it out.", "The hull is built from a list of measured and predicted phases of these elements, in the same method. Most of those were relaxed by a learned potential and then loosely by DFT, which in a few left the potential's cell as it was.", "Our list of phases has no other structure of this formula, so none was compared.", "r²SCAN can make the volume of a compound of divalent Eu 5% too small.", "With spin–orbit coupling a gap in r²SCAN+rVV10 is usually too narrow, so it needn't be nearer the real one than the gap without.", "r²SCAN+rVV10 can choose the wrong magnetic order, or give one to a crystal that really has none."], "caution": "Some of these results are doubtful; see the notes after them.", "values": {"formation_energy_eV_per_atom": -2.227, "energy_above_hull_meV_per_atom": 19, "cohesive_energy_eV_per_atom": 3.58, "band_gap_eV": 1.25, "gap_is_direct": true, "least_direct_gap_eV": 1.25, "density_g_per_cm3": 4.15, "volume_Å3_per_atom": 42.43, "magnetic_order": "ferromagnetic", "kind_of_order_is_decided_in_this_method": false, "net_moment_μB_per_formula_unit": 7.0, "formation_energy_with_spin_orbit_eV_per_atom": -2.218, "band_gap_with_spin_orbit_eV": 0.93, "dimensions_of_bonding": 3, "is_polar": false, "nearest_neighbours_Å": {"Eu–Cl": 2.79, "Eu–I": 3.21, "Cs–Cl": 3.75}, "neighbours": {"Cs": "4 Cl at 3.75 Å and 5 I (1 at 3.80 and 4 at 4.02 Å)", "Eu": "4 Cl at 2.79 Å and 2 I at 3.21 Å [EuCl₄I₂ octahedron]", "I": "1 Eu at 3.21 Å and 5 Cs (1 at 3.80 and 4 at 4.02 Å)", "Cl": "2 Eu at 2.79 Å (180° apart) and 4 Cs at 3.75 Å"}, "lowest_mixture_of_other_formulas": [{"formula": "CsI", "space_group": "Pm-3m", "share_of_atoms": 0.571, "formation_energy_eV_per_atom": -1.802, "structure_is_from": "the Materials Project"}, {"formula": "EuCl2", "space_group": "Pnma", "share_of_atoms": 0.429, "formation_energy_eV_per_atom": -2.838, "structure_is_from": "the Materials Project"}], "energy_above_that_mixture_meV_per_atom": 19}, "structure": {"cell": {"a": 5.589, "c": 19.017}, "sites": [["Cs", "4e", 0, 0, 0.3686], ["Eu", "2a", 0, 0, 0], ["I", "4e", 0, 0, 0.1688], ["Cl", "4c", 0, 0.5, 0]], "relaxed_in": "r²SCAN+rVV10", "before_relaxation": {"source": "a guess, made by putting other elements into another crystal's structure, and relaxing or resizing it with learned potentials", "space_group": "I4/mmm", "cell": {"a": 5.632, "c": 19.446}, "sites": [["Cs", "4e", 0, 0, 0.3667], ["Eu", "2a", 0, 0, 0], ["I", "4e", 0, 0, 0.1666], ["Cl", "4c", 0, 0.5, 0]]}}, "notes_on_the_results": {"notes": ["Through its 2 I and 4 Cl, Eu shares corners with 4 Eu (Eu–Cl–Eu 180°). That count leaves out Cs.", "The formation energy is relative to bcc Cs, distorted bcc Eu (antiferromagnetic in r²SCAN+rVV10), solid I₂ and Cl₂ molecules.", "The relaxed crystal is itself among the listed phases, one built by analogy with a form of Cs₂CaI₂Cl₂.", "The magnetic order is undecided, since the lowest states are too close to rank with confidence.", "The band gap is direct, at Γ. Both edges of the gap belong to the majority spin. r²SCAN puts europium's filled 4f states too high, so the real gap may be much wider than r²SCAN's."], "on_the_method": {"known_error": "On compounds with a large volume per atom in our tests, it missed measured formation enthalpies by 0.06 eV per atom and volumes by 1.7% on average. Its competing phases and elements may have used any of our builds. Put on one zero, their energies agreed within 0.13 meV per atom in nine of ten, but about one magnetic run in fifty ended in another state."}}, "run_times": {"relaxation_and_ground_state": ["The learned potential PET-OMat, first guess at the structure, which DFT may not use (7 atoms): 11 s on 4 vCPUs (AMD EPYC).", "r²SCAN+rVV10 single point, 7 runs (spin-polarised): from 10 s (7 atoms, 25 k-points, light settings) to 24 s (7 atoms, 32 k-points) on 4 vCPUs (Intel Xeon), summing to 1.9 min.", "r²SCAN+rVV10 single point, 2 runs (spin-polarised, light settings): 7 s (14 atoms, 32 k-points) and 19 s (28 atoms, 16 k-points) on 16 vCPUs.", "r²SCAN+rVV10 relaxation (7 atoms, 32 k-points, spin-polarised, 6 steps): 48 s on 4 vCPUs (Intel Xeon).", "r²SCAN+rVV10 relaxation, 4 runs (spin-polarised, 2 steps): from 14 s (7 atoms, 147 k-points) to 37 s (28 atoms, 72 k-points) on 16 vCPUs, summing to 88 s.", "r²SCAN+rVV10 single point with band energies, 2 runs (7 atoms, 288 k-points, spin-polarised): 10 s (bands at 3 k-points) and 15 s (bands at 49 k-points) on 16 vCPUs (Intel Xeon).", "r²SCAN+rVV10 single point with band energies (7 atoms, 25 k-points, bands at 8 k-points, spin-polarised): 16 s on 4 vCPUs (Intel Xeon).", "r²SCAN+rVV10+SOC single point with band energies, 2 runs (7 atoms, 25 k-points): 6 s (bands at 8 k-points) and 25 s (with a search for the band edges over many further k-points) on 16 vCPUs.", "Together these used 58 vCPU-minutes."]}}